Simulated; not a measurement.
{"formula": "Ag2Ir2O7", "space_group": "Fd-3m", "property": "a calculation that gave no result", "of": {"calculation": "magnetocrystalline anisotropy", "settings": {"functional": "r2SCAN", "self-consistent": false}}, "method": {"name": "magnetocrystalline anisotropy, for the crystal as relaxed in r²SCAN", "program": "dft"}, "notes": ["The remaining notes are on the crystal's structure and ground state.", "Without a U, r²SCAN can turn an insulating oxide or halide with moments into a metal.", "r²SCAN can give a metal moments that are too large, or that the real one lacks, and can choose the wrong order."], "caution": "The crystal's structure or ground state is in some doubt; see the notes after the results.", "structure": {"origin_choice": 2, "cell": {"a": 10.075}, "sites": [["Ag", "16c", 0, 0, 0], ["Ir", "16d", 0.5, 0.5, 0.5], ["O", "8a", 0.125, 0.125, 0.125], ["O", "48f", 0.4271, 0.125, 0.125]], "relaxed_in": "r²SCAN", "starting_structure": "a calculated one from the Alexandria database"}, "ground_state": {"method": "r²SCAN", "program": "dft", "energy_above_hull_meV_per_atom": 0, "magnetic_order": "ferromagnetic", "kind_of_order_is_decided_in_this_method": false}, "notes_on_the_results": {"notes": ["No orbital moments are given, since its moments vanish in this functional. By its cubic symmetry the crystal has no anisotropy of second order.", "The remaining notes are on the crystal's structure and ground state.", "The magnetic order is undecided, since the lowest states are too close to rank with confidence.", "Spin–orbit coupling takes the ground state's largest spin moment from 0.37 to 0.07 μB."]}, "run_times": {"this_calculation": ["r²SCAN single point with force-theorem magnetic anisotropy, stopped by an error, 3 runs (22 atoms, 6×6×6 k-mesh, spin-polarised): 44 to 90 s each on 16 vCPUs (AMD EPYC), summing to 3.1 min."]}}